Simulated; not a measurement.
{"formula": "ScZrSnC", "space_group": "P6_3mc", "property": "phonon-limited electrical resistivity", "method": {"name": "Harmonic phonons and their coupling to the electrons by linear response in r²SCAN, without spin–orbit coupling, and then the Boltzmann equation, whose result our own script scales to the converged plasma energy", "program": "dft", "known_error": "In our tests it gave 0.35 to 1.6 times the measured resistivities of 37 compounds, and typically 0.85 times."}, "notes": ["The mesh of phonons stands for a supercell 14 Å wide. The electrons' smearing of 0.4 eV, with which the phonons were calculated, can hide a weak charge-density wave. For the sums over the Fermi surface, the phonons and their coupling were interpolated onto a much denser mesh.", "The resistivity that is given without an axis is the inverse of the conductivity's mean over directions, the mean free path is a mean too, and the plasma energy a root mean square.", "The wire is a square one along the best of three directions at right angles, whose walls scatter every electron diffusely. Wires in other directions may differ: in our two tests on cubic metals, they gave up to 7% more in NiAl, and about twice as much in ReO₃.", "In our tests on 20 superconductors, λ in r²SCAN was typically 1.5 times the value inferred from experiment.", "The remaining notes are on the crystal's structure and ground state.", "r²SCAN puts grey tin, the reference for Sn, about 0.1 eV per atom too far below white tin, the metal (against the real difference in Mehl et al., arXiv:2010.07168). So a metal's formation energy can be about 0.1 eV too high for each Sn atom, as our fit to measured intermetallics also finds, with a wide scatter. That changes its energy above the hull only where elemental Sn is a competing phase."], "caution": "Some of these results are doubtful; see the notes after them.", "values": {"resistivity_300K_microohm_cm": 18, "resistivity_by_axis_300K_microohm_cm": {"a": 12, "c": 200}, "resistivity_rise_300K_percent_per_K": 0.41, "resistivity_77K_microohm_cm": 2.1, "resistivity_of_8nm_wire_along_best_of_three_axes_300K_microohm_cm": 24, "current_weighted_mean_free_path_300K_nm": 14, "drude_lifetime_300K_fs": 21, "electronic_thermal_conductivity_by_wiedemann_franz_300K_W_per_m_K": 42, "plasma_energy_eV": 3.6, "plasma_energy_by_axis_eV": {"a": 4.4, "c": 1.0}, "root_mean_square_fermi_speed_1e6_m_per_s": 0.62, "states_of_both_spins_at_fermi_level_per_eV_per_atom": 0.24, "electron_phonon_coupling_lambda": 0.19, "transport_electron_phonon_coupling": 0.22, "phonon_energy_below_which_half_of_the_transport_coupling_lies_meV": 25, "phonon_energy_below_which_half_of_the_resistivity_at_77K_lies_meV": 12}, "structure": {"cell": {"a": 3.375, "c": 14.7}, "sites": [["Sc", "2b", "1/3", "2/3", 0], ["Zr", "2b", "1/3", "2/3", 0.333], ["Sn", "2b", "1/3", "2/3", 0.6677], ["C", "2a", 0, 0, 0.4158]], "relaxed_in": "r²SCAN", "starting_structure": "a calculated one from the Open Quantum Materials Database"}, "ground_state": {"method": "r²SCAN", "program": "dft", "energy_above_hull_meV_per_atom": 7, "magnetic_order": "none"}, "notes_on_the_results": {"notes": ["In μΩ cm, the resistivity is 1207 times the transport coupling, λ_tr, over the square of the plasma energy in eV, times 0.88 for how fully 300 K excites the phonons, and times 1.00 for the rest: the current favours the states that scatter least, and the bands change within kT of the Fermi level. The rise with temperature and the value at 77 K are by Ziman's formula, which at 77 K lay 10 to 80% above the full Boltzmann equation in our tests.", "The mean free path isn't scaled to the converged plasma energy, and its convergence with the mesh for the Fermi surface wasn't checked. With an eighth of the points on the mesh for the Fermi surface, the resistivity comes out within 1%, and the wire's differs by under 1%. The full mesh's density of states is within 3% of the converged one. The phonons' own mesh wasn't refined. At q = (0, 0, 0.5) and q = (0.5, 0, 0.5) in the reciprocal axes of the cell that is given, where a distortion would double the primitive cell, the phonons are merely interpolated, so an instability there could be missed."]}, "run_times": {"this_property": ["r²SCAN single point, 2 runs (8 atoms): 6 s (98 k-points) and 17 s (900 k-points) on 4 vCPUs (Intel Xeon).", "r²SCAN relaxation (8 atoms, 363 k-points, 3 steps): 12 s on 4 vCPUs (Intel Xeon).", "r²SCAN DFPT electron–phonon coupling with its ground state, Boltzmann resistivity and Eliashberg equations (8 atoms, 128 k-points, 16-point q-mesh, 3,456-point fine k- and q-mesh): 9.3 min on 16 vCPUs (AMD EPYC).", "Together these used 2.5 vCPU-hours."]}}